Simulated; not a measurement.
{"formula": "La23Mg4Rh7", "space_group": "P6_3mc", "property": "relaxed structure and formation energy", "method": {"name": "r²SCAN", "program": "dft", "known_error": "On alloys and other crystals with few anions or none in our tests, it missed measured formation enthalpies by 0.05 eV per atom and volumes by 1.5% on average. Its competing phases and elements may have used any of our builds. Put on one zero, their energies agreed within 0.13 meV per atom in nine of ten, but about one magnetic run in fifty ended in another state."}, "notes": ["A learned potential took the relaxation's first steps, and DFT finished it. No distortion of lower symmetry was looked for, except any that an order of spins or orbitals brings, so the crystal may be unstable against one.", "The hull is built from a list of measured and predicted phases of these elements, in the same method. Most of those were relaxed by a learned potential and then loosely by DFT, which in a few left the potential's cell as it was.", "In our tests the cohesive energies of 22 transition metals missed by 0.4 eV per atom on average, and a compound carries its elements' errors in proportion.", "The states at the Fermi level are averaged over about 0.1 eV.", "A label such as La1 counts that element's sites, in the structure's order.", "The formation energy is relative to double hcp La, hcp Mg and fcc Rh.", "Our list of phases has no other structure of this formula, so none was compared."], "caution": "Some of these results are doubtful; see the notes after them.", "values": {"formation_energy_eV_per_atom": -0.443, "energy_above_hull_meV_per_atom": 0, "cohesive_energy_eV_per_atom": 4.42, "band_gap_eV": 0.0, "states_at_fermi_level_per_eV_per_atom": 1.02, "unenhanced_sommerfeld_coefficient_mJ_per_K2_per_mol_of_atoms": 2.41, "density_g_per_cm3": 6.38, "volume_Å3_per_atom": 30.72, "magnetic_order": "ferromagnetic", "kind_of_order_is_decided_in_this_method": false, "net_moment_μB_per_formula_unit": 1.13, "dimensions_of_bonding": 3, "is_polar": true, "nearest_neighbours_Å": {"La–Rh": 2.84, "Mg–Mg": 3.18, "La–Mg": 3.49}, "neighbours": {"La1 and La4": "3 Rh at 2.92 to 2.99 Å, 3 Mg at 3.66 to 3.71 Å and 9 La at 3.63 to 3.92 Å", "La2": "3 Rh at 3.01 Å and 12 La at 3.66 to 4.26 Å", "La3": "4 Rh (2 at 2.92 and 2 at 3.75 Å, the nearest two 98° apart), 1 Mg at 3.54 Å and 10 La at 3.60 to 3.91 Å", "La5 and La6": "2 Rh at 2.84 to 2.92 Å (154 to 156° apart), 2 Mg at 3.73 to 3.77 Å and 10 La at 3.79 to 3.92 Å [more Rh from 3.84 Å]", "La7": "1 Mg at 3.49 Å, 11 La at 3.60 to 4.26 Å and 2 Rh at 3.67 Å", "La8": "2 Rh at 3.46 and 3.67 Å, 2 Mg at 3.52 Å and 10 La at 3.63 to 3.87 Å", "La9": "3 Rh (2 at 3.01 and 1 at 3.12 Å) and 11 La at 3.80 to 3.93 Å", "Mg1 and Mg2": "3 Mg at 3.18 Å and 9 La at 3.49 to 3.77 Å [icosahedron]", "Rh1": "9 La (3 at 2.92, 3 at 2.99 and 3 at 3.67 Å)", "Rh2": "8 La (6 at 2.84 to 3.01 and 2 at 3.67 Å)", "Rh3": "9 La at 2.91 to 3.75 Å"}, "lowest_mixture_of_other_formulas": [{"formula": "La15Mg2Rh5", "space_group": "R3m", "share_of_atoms": 0.647, "formation_energy_eV_per_atom": -0.475, "structure_is_by_analogy": true}, {"formula": "La4MgRh", "space_group": "F-43m", "share_of_atoms": 0.353, "formation_energy_eV_per_atom": -0.383, "structure_is_from": "the Materials Project"}], "energy_above_that_mixture_meV_per_atom": 0}, "structure": {"cell": {"a": 10.206, "c": 23.153}, "sites": [["La", "2a", 0, 0, 0], ["La", "2b", "1/3", "2/3", 0.1488], ["La", "6c", 0.1275, 0.8725, 0.1333], ["La", "6c", 0.2059, 0.7941, 0.2829], ["La", "6c", 0.2081, 0.7919, 0.45], ["La", "6c", 0.2073, 0.7927, 0.7209], ["La", "6c", 0.2092, 0.7908, 0.991], ["La", "6c", 0.4596, 0.5404, 0.8567], ["La", "6c", 0.4597, 0.5403, 0.5873], ["Mg", "2a", 0, 0, 0.2513], ["Mg", "6c", 0.1038, 0.8962, 0.8635], ["Rh", "2b", "1/3", "2/3", 0.3678], ["Rh", "6c", 0.1437, 0.8563, 0.5625], ["Rh", "6c", 0.4808, 0.5192, 0.2142]], "relaxed_in": "r²SCAN", "before_relaxation": {"source": "a calculated one from the Materials Project", "space_group": "P6_3mc", "cell": {"a": 10.234, "c": 23.104}, "sites": [["La", "2a", 0, 0, 0], ["La", "2b", "1/3", "2/3", 0.1469], ["La", "6c", 0.1276, 0.8724, 0.1349], ["La", "6c", 0.2056, 0.7944, 0.2831], ["La", "6c", 0.2078, 0.7922, 0.4497], ["La", "6c", 0.2075, 0.7925, 0.7207], ["La", "6c", 0.2101, 0.7899, 0.9921], ["La", "6c", 0.4588, 0.5412, 0.8572], ["La", "6c", 0.4599, 0.5401, 0.587], ["Mg", "2a", 0, 0, 0.2516], ["Mg", "6c", 0.1059, 0.8941, 0.864], ["Rh", "2b", "1/3", "2/3", 0.3668], ["Rh", "6c", 0.1434, 0.8566, 0.5639], ["Rh", "6c", 0.48, 0.52, 0.213]]}}, "notes_on_the_results": {"notes": ["The relaxed crystal is itself among the listed phases, one from the Materials Project, and the Materials Project or the COD lists a sample in its space group.", "The magnetic order is undecided, since the lowest states are too close to rank with confidence. DFT often gives a metal weak moments that the real one lacks, so this one's may not be real."]}, "run_times": {"relaxation_and_ground_state": ["The learned potential PET-MAD, first guess at the structure, which DFT may not use (68 atoms): 14 s on 4 vCPUs (Intel Xeon).", "r²SCAN single point, 15 runs: from 61 s (68 atoms, 32 k-points, light settings) to 60 min (68 atoms, 32 k-points, spin-polarised, light settings) on 16 vCPUs, summing to 2.6 h.", "r²SCAN relaxation (68 atoms, 32 k-points, spin-polarised, 6 steps): 14 min on 16 vCPUs (AMD EPYC).", "r²SCAN single point with band energies (68 atoms, 75 k-points, bands at 40 k-points, spin-polarised): 23 min on 16 vCPUs (AMD EPYC).", "Together these used 51 vCPU-hours."]}}